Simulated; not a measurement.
{"material": "A free film of polar orthorhombic (Pca2₁) HfO2 with (101) faces, 5 layers of cations thick, at its crystal's own lattice, bare", "series": ["A free film of polar orthorhombic (Pca2₁) HfO2 with (101) faces, at its crystal's own lattice, bare. What changes is the thickness.", "A free film of HfO2 with faces that come from the fluorite cube's {110}, 5 layers of cations thick, at its crystal's own lattice, bare. What changes is the phase and its face.", "A free film of a compound in the phase polar orthorhombic (Pca2₁) with (101) faces, 5 layers of cations thick, at its crystal's own lattice, bare. What changes is the compound."], "method": "Plane-wave PAW DFT in VASP 6.6.1, with static nuclei and a 600 eV cutoff, on a neutral periodic film of Hf10O20 with 14 Å of vacuum and a dipole correction. It was cut from the crystal's r²SCAN+rVV10 structure (indexed on a cell of 5.225, 5.015 and 5.038 Å at 90.0°, 90.0° and 90.0°), with a face of 5.015 × 7.258 Å at 90.0°. Energies are on a 2×1 k-mesh that is shifted off Γ. Levels are on a 2×2 one with Γ, which can miss a band's edge, and so are HSE06's energies, as differences from r²SCAN+rVV10's. One-shot HSE06 is HSE06's energy and levels on r²SCAN+rVV10's orbitals, without self-consistency. There is no vibrational energy, substrate or electrode. The learned potential PET-MAD, with an electrostatic term of ours, relaxed 464 arrangements of a face on 1 cut between the layers of cations, with the inside held, and then 41 whole films. It also relaxed 13 starts made from the forms that like films take at another thickness or strain, in a smaller cell or in a like compound. This film comes from such a start. With steps from PET-MAD, r²SCAN+rVV10 relaxed 5 structures, and this is the lowest that keeps the phase. The others ended +0.03, -0.28, -0.29 and +0.76 eV from it. One that only DFT keeps may have little or no barrier against leaving its phase. No larger cell was searched, and no other phase unless this film or a like one fell into it. Every atom was free, with no symmetry. The other functionals' values are single points on that structure and on its crystal's. By our own marks, a film keeps its phase if at most a twentieth of its middle layers' bonds break, as few are new, and as vectors they lie within 0.35 Å of the crystal's on average. A bond that moves by over 1.2 Å counts as broken.", "known_errors": ["r²SCAN+rVV10's bare surface energies, as means over Wulff shapes, against 17 measured on oxides, nearly all by calorimetry on powders: 28% off on average (our mark is 25%), and 7 are too large in size; the changes between them are 79% off (mark 50%), and 37 of 49 go the right way. This missed our marks. The measurements disagree too: monoclinic ZrO2 has 3.45 J/m² by its heat of solution (Radha et al., 2009), and 1.93 by that of adsorbing water (Drazin and Castro, 2015).", "r²SCAN+rVV10's shifts of the outer atoms, against 18 from diffraction on TiO2, Al2O3, MgO and ZnO: 64% off on average (our mark is 40%), and 12 are too large in size; 16 of 18 have the right sign. This missed our marks.", "The crystals' ionisation energies in HSE06, one-shot or self-consistent, against 9 from photoemission on oxides and GaN: 7% off on average (our mark is 10%), and 3 are too large in size; the changes between them are 71% off (mark 50%), and 24 of 27 go the right way. This missed our marks.", "A search with twice the effort, from another seed, found a lower form, by over 0.02 J/m², in 0 of 40 bare films that keep their phase. The largest gain was 0.00 J/m², or 0% of their mean surface energy.", "The records give the forms so found, but a film with no such start may have missed as much.", "In PBEsol, Quantum ESPRESSO's energies for each area differ from VASP's by 1.1% on average, in 82 of our bare films.", "On average over the 348 of our bare HfO2 films that had both, one-shot HSE06 differs from self-consistent HSE06 by 0.3% in the energy for each area, +0.05 eV (+0.6%) in the ionisation energy and +0.13 eV (+2.5%) in the gap.", "Another code, our DFT code, with its own PAW files, puts the polar, antipolar and tetragonal crystals' r²SCAN+rVV10 energies over the monoclinic's within 2.1 meV per cation of VASP's, and within 3.5%."], "doubts": ["Some of these results are doubtful; see the notes after them."], "thickness_at_the_crystal's_density_nm": 0.91, "r²SCAN+rVV10_phase": "Of the 39 bonds that its middle has as cut, it has broken 0, and it has made 1 new. As vectors they lie 0.31 Å from the crystal's. The coordination there is 6.7. So it keeps its phase. It is only metastable, as another film that was found lies 0.29 eV a cell (29 meV per cation) lower in r²SCAN+rVV10, at the same lattice. Of the 39 bonds that that one's middle has as cut, it has broken 5, and it has made 2 new. As vectors they lie 0.58 Å from the crystal's. The coordination there is 5.8. So it has left its phase, as it was cut. Of the compound's crystals that we calculated, each turned and strained to fit, the nearest to its middle is tetragonal (P4₂/nmc), with the atoms a root-mean-square 0.34 Å off, and the next is non-polar orthorhombic (Pbcn), at 0.36 Å. That is no close fit.", "energies": {"about": "The film's energy over that of its crystal, for the area of its two faces, so it's their mean.", "excess_energy_J_per_m2": {"r²SCAN+rVV10": 2.24, "r²SCAN": 1.988, "PBEsol": 1.85, "LDA": 2.082, "one-shot HSE06": 1.841, "HSE06": 1.834, "spread_as_percent_of_the_main_value": 18}, "the_compound's_usual_phase": "monoclinic (P2₁/c)", "the_film's_energy_over_that_phase's_crystal_meV_per_cation": {"r²SCAN+rVV10": 1062.7, "r²SCAN": 964.8, "PBEsol": 900.5, "LDA": 994.6, "one-shot HSE06": 908.3, "HSE06": 905.7}, "its_own_crystal's_part_of_that_meV_per_cation": {"r²SCAN+rVV10": 44.8, "r²SCAN": 61.7, "PBEsol": 60.0, "LDA": 48.6, "one-shot HSE06": 71.9, "HSE06": 72.4}}, "r²SCAN+rVV10_stress": {"about": "The film's stress beyond its crystal's, as the mean of its two faces. It's positive where a face would shrink, and x is along the cell's first axis.", "excess_stress_N_per_m": {"xx": -1.83, "yy": 4.13, "xy": 0.05}}, "r²SCAN+rVV10_polarisation": {"the_crystal's_bound_charge_by_formal_charges": "0.91 e on each face of the cell (40 μC/cm²), positive on the bottom", "cations'_mean_shift_against_the_anions_along_x_y_and_the_normal_A": {"in_the_crystal": [0.0, -0.199, -0.207], "in_the_film's_middle": [0.053, -0.226, -0.055]}, "about_that_shift": "The film's is the crystal's, plus the mean change in each middle cation's offset from the centre of the 8 anions that are its nearest in the unstrained crystal. ", "that_shift_in_the_middle_along_the_crystal's_as_percent_of_it": 69}, "levels_eV": {"the_top's_vacuum_over_the_bottom's": {"r²SCAN+rVV10": 1.63, "r²SCAN": 1.64, "PBEsol": 1.49, "LDA": 1.48, "HSE06": 1.73}, "about_the_edges": "Against the vacuum beside each face. The film's own edges are its last filled and first empty levels, wherever in the film they lie. The crystal's edges are those of the bulk, placed by the mean potential at the middle layers' cations, so they leave out surface states and confinement.", "the_film's_own_edges": {"r²SCAN+rVV10": {"top": {"ionisation_energy": 6.69, "electron_affinity": 3.24}, "bottom": {"ionisation_energy": 5.06, "electron_affinity": 1.61}, "gap": 3.45}, "one-shot HSE06": {"top": {"ionisation_energy": 7.45, "electron_affinity": 3.03}, "bottom": {"ionisation_energy": 5.82, "electron_affinity": 1.4}, "gap": 4.42}, "HSE06": {"top": {"ionisation_energy": 7.4, "electron_affinity": 3.16}, "bottom": {"ionisation_energy": 5.67, "electron_affinity": 1.43}, "gap": 4.25}}, "the_crystal's_edges": {"r²SCAN+rVV10": {"top": {"ionisation_energy": 7.46, "electron_affinity": 2.55}, "bottom": {"ionisation_energy": 5.83, "electron_affinity": 0.92}, "gap": 4.91}, "one-shot HSE06": {"top": {"ionisation_energy": 8.21, "electron_affinity": 2.06}, "bottom": {"ionisation_energy": 6.58, "electron_affinity": 0.43}, "gap": 6.15}, "HSE06": {"top": {"ionisation_energy": 8.21, "electron_affinity": 2.15}, "bottom": {"ionisation_energy": 6.48, "electron_affinity": 0.42}, "gap": 6.06}}}, "r²SCAN+rVV10_structure": {"about": "Coordinations are Hoppe's effective ones, with their weighted bond lengths. An anion's charge is Bader's, with its hydrogens'. A face's anions are those down to 1.2 Å under its outer layer of cations.", "space_group_within_0.05_A": "P1", "its_cut_leaves_two_like_faces": false, "the_crystal": {"coordination": 6.8, "bond_A": 2.131, "bader_charge_e": 2.66, "anions": ["4 O on 3 cations at 2.10 Å, -1.32 e", "4 O on 4 cations at 2.17 Å, -1.34 e"]}, "layers_of_cations_from_the_top": {"coordination": [4.9, 6.5, 6.7, 6.7, 4.6], "bond_A": [2.06, 2.125, 2.12, 2.144, 2.03], "bader_charge_e": [2.59, 2.65, 2.65, 2.64, 2.56]}, "spacings_between_them_A": [1.693, 1.807, 1.698, 1.833], "their_changes_from_the_crystal's_percent": [-6.6, -0.3, -6.4, 1.1], "each_face's_anions_and_any_foreign_ones_inside": {"top": ["2 O on 2 cations at 1.98 Å, -1.25 e", "3 O on 3 cations at 2.13 Å, -1.30 e"], "bottom": ["1 O on 2 cations at 2.03 Å, -1.32 e", "3 O on 3 cations at 2.15 Å, -1.31 e"]}, "cell_A": [[5.015, 0.0, 0.0], [0.0, 7.258, 0.0], [0.0, 0.0, 22.9]], "fractional_positions": {"O": "0.1315 0.7605 0.6938; 0.4517 0.2376 0.6580; 0.9655 0.3728 0.6450; 0.5565 0.7790 0.6409; 0.9482 0.0073 0.6000; 0.0871 0.6509 0.5752; 0.5417 0.5121 0.5740; 0.4601 0.0194 0.5663; 0.0077 0.2719 0.5145; 0.4989 0.2786 0.4967; 0.4362 0.7716 0.4868; 0.9084 0.9071 0.4839; 0.8868 0.5665 0.4686; 0.4152 0.5067 0.4151; 0.5575 0.0418 0.4097; 0.0893 0.1586 0.4088; 0.8672 0.4873 0.3630; 0.0224 0.8293 0.3565; 0.4882 0.7739 0.3309; 0.3168 0.2871 0.3062", "Hf": "0.2680 0.5475 0.6497; 0.2784 0.9797 0.6489; 0.7256 0.2520 0.5899; 0.7313 0.7833 0.5608; 0.2603 0.5132 0.5050; 0.2576 0.0396 0.4878; 0.7768 0.3116 0.4338; 0.7244 0.7558 0.4108; 0.2929 0.0348 0.3446; 0.2412 0.5405 0.3398"}}, "notes_on_the_results": {"doubts": ["By formal charges, the crystal's polarisation and any moved ions leave over 11 μC/cm² on each face. So its energy and stress include those of the field and the changed polarisation throughout it, and aren't its faces' own.", "No barrier towards the lower film was calculated, so this one may only rest on a shoulder on the way there."]}, "run_times": ["a crystal's r²SCAN+rVV10 relaxation in VASP, with steps from PET-MAD, 6 runs (12 atoms): 264 to 519 s each on 8 vCPUs (AMD EPYC).", "a search of the faces with the learned potential PET-MAD, 2 runs (30 atoms): 212 to 359 s each on 16 vCPUs (AMD EPYC, Intel Xeon).", "a film's r²SCAN+rVV10 relaxation in VASP, with steps from PET-MAD, 6 runs (30 atoms): 219 to 1,962 s each on 16 vCPUs (AMD EPYC, Intel Xeon).", "relaxations with the learned potential PET-MAD, 3 runs (30 atoms): 36 to 57 s each on 8 vCPUs (AMD EPYC).", "a film's single points in VASP, in r²SCAN+rVV10, r²SCAN, PBEsol and the LDA, with Bader's charges by critic2 (30 atoms): 366 s on 16 vCPUs (Intel Xeon).", "a film's one-shot HSE06 single point in VASP, after one in r²SCAN+rVV10 (30 atoms): 243 s on 16 vCPUs (Intel Xeon).", "a film's HSE06 single point in VASP, after one in r²SCAN+rVV10 (30 atoms): 1,368 s on 32 vCPUs (AMD EPYC).", "a crystal's single points in VASP, in r²SCAN+rVV10, r²SCAN, PBEsol and the LDA, with Bader's charges by critic2, 2 runs (12 atoms): 183 to 257 s each on 8 vCPUs (AMD EPYC).", "a crystal's one-shot HSE06 single point in VASP, after one in r²SCAN+rVV10, 3 runs (12 atoms): 124 to 227 s each on 8 vCPUs (AMD EPYC).", "a crystal's HSE06 single point in VASP, after one in r²SCAN+rVV10, 3 runs (12 atoms): 583 to 751 s each on 32 vCPUs (AMD EPYC).", "a crystal's r²SCAN+rVV10 relaxation in VASP, with steps from PET-MAD, 3 runs (12 to 24 atoms): 415 to 482 s each on 16 vCPUs (AMD EPYC).", "a crystal's single points in VASP, in r²SCAN+rVV10, r²SCAN, PBEsol and the LDA, with Bader's charges by critic2 (12 atoms): 176 s on 16 vCPUs (AMD EPYC)."]}